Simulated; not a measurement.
{"formula": "NbRhAuZn", "space_group": "P4mm", "property": "optical response and colour of a metal", "method": {"name": "r²SCAN", "program": "dft", "known_error": "In our tests on 21 metals, its reflectance near 633 nm missed the measured one by 4 percentage points in the median, but by 19 to 28 in copper, TiN and AuAl₂, and in an earlier test by 38 in VN."}, "notes": ["The spectrum is that of independent particles, without local fields or spin–orbit coupling. The free electrons' damping isn't calculated, but taken as 0.1 eV. The transitions between bands are smeared by 0.1 eV, and their lifetimes, which would smooth peaks and dips, are left out.", "A reflectance is a flat surface's at normal incidence, and the colour is that of its mirror reflection in daylight. They and ε are means over polarisations. The film is free-standing and has that mean ε, and the sunlight is AM1.5G. The sphere is far smaller than the wavelength, and a value for a range is a mean over photon energy. The dip is the lowest clear local minimum from 390 to 750 nm, and its place is only rough.", "r²SCAN puts the filled d bands of Au too high, so any transitions from them begin too low, in a true metal by some tenths of an eV.", "The lowest plasmon is taken as the first energy at which ε₁ rises through zero with an ε₂ under 2, or under 5 if that zero is sharp. The strongest peak of energy loss can lie far higher. Over 8 eV ε₁ often grazes zero, so the plasmon can be many eV wide, and another zero could have counted. Its energy hasn't been tested against measurement."], "values": {"unscreened_plasma_energy_of_free_electrons_eV": 5.26, "least_unscreened_plasma_energy_over_polarisations_eV": 4.64, "polarisation_of_plasmon_and_onset": "across c", "lowest_plasmon_eV": 11.83, "interband_onset_eV": null, "reflectance_percent": {"450 nm": 49, "550 nm": 59, "633 nm": 62, "650 nm": 62}, "permittivity_at_633_nm": {"ε1": -6.3, "ε2": 24}, "dip_in_reflectance": {"wavelength_nm": 400, "reflectance_percent": 46}, "interband_ε2": {"0.5 eV": 67, "0.75 eV": 37, "1 eV": 49, "1.25 eV": 47, "1.5 eV": 30, "2 eV": 23, "3 eV": 14, "5 eV": 9.1}, "plasmonic_quality_−ε1/ε2_at_633_nm": 0.27, "colour_CIELAB": {"L*": 81, "a*": -1, "b*": 9, "C*": 9}, "sunlight_absorbed_by_an_opaque_piece_percent": 36, "daylight_through_a_10_nm_film_percent": 22, "width_of_hyperbolic_range_eV": 0.0, "absorption_of_a_small_sphere_in_water_um2_per_um3": {"400 to 700 nm": 15, "700 to 1350 nm": 3.8}, "mean_interband_ε2_from_800_to_2500_nm": 44}, "structure": {"cell": {"a": 2.912, "c": 7.298}, "sites": [["Nb", "1a", 0, 0, 0], ["Rh", "1b", 0.5, 0.5, 0.2457], ["Au", "1b", 0.5, 0.5, 0.7119], ["Zn", "1a", 0, 0, 0.4619]], "relaxed_in": "r²SCAN", "starting_structure": "a calculated one from the Alexandria database"}, "ground_state": {"method": "r²SCAN", "program": "dft", "energy_above_hull_meV_per_atom": 25, "magnetic_order": "none"}, "notes_on_the_results": {"notes": ["The free electrons' plasma energy is 5.26 eV (5.5 across c and 4.6 along c). The plasmon is given for light polarised across c, where the crystal conducts best. That polarisation's ε₁ first rises through zero at 0.95 eV, but with an ε₂ of 46 that is too damped to count as a plasmon. The lowest zero that is sharp, or has little loss, is the plasmon at 11.83 eV.", "Up to 8 eV, the mean ε₂ of the transitions between bands has local peaks of 56 at 1.1 eV and 19 at 3.6 eV. For light polarised across c, the ε₂ of the transitions between bands is already over 1 at 0.3 eV, the lowest energy that is looked at, so no onset is given. A clear window, in which it stays under 1 just above the plasmon, is looked for only where the plasmon lies under 5 eV.", "At 633 nm, depending on the polarisation, it reflects 61% across c and 64% along c, a contrast of 3 points.", "The absorption of a small sphere of it in water has no strong, clear peak between 0.5 and 5 eV, but rises to 58 μm² per μm³ by 5 eV. The sphere's plasmon needs ε₁ near −3.5 and a small ε₂.", "From 2.82 eV to 2.99 eV, ε₁ is negative for one polarisation and positive for another, and that is the widest of several such stretches. But to count as hyperbolic it has to be larger in size than ε₂ in both, and no such range is 0.05 eV wide. Within that stretch it comes nearest at 2.88 eV, where ε is −0.58 + 15i across c and 1.1 + 12i along c."]}, "run_times": {"this_property": ["r²SCAN single point with independent-particle optics (4 atoms, 968 k-points, 484-point k-mesh for the optics, 62 bands, k·p interpolation between the k-points): 40 s on 4 vCPUs (AMD EPYC)."]}}